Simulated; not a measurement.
{"formula": "MgPd15Cu4", "space_group": "P4/mmm", "property": "electric field gradients and quadrupole couplings", "method": {"name": "r²SCAN", "program": "dft", "known_error": "In our tests on 74 crystals, 83 quadrupole couplings of various elements lay typically 10% from the measured ones, and within 25% four times in five, though small ones can be far off."}, "caution": "Some of these results are doubtful; see the notes after them.", "values": {"sites": null}, "structure": {"cell": {"a": 3.86, "c": 19.235}, "sites": [["Mg", "1a", 0, 0, 0], ["Pd", "1c", 0.5, 0.5, 0], ["Pd", "2e", 0, 0.5, 0.5], ["Pd", "2h", 0.5, 0.5, 0.2035], ["Pd", "2h", 0.5, 0.5, 0.4013], ["Pd", "4i", 0, 0.5, 0.1043], ["Pd", "4i", 0, 0.5, 0.3025], ["Cu", "2g", 0, 0, 0.2035], ["Cu", "2g", 0, 0, 0.4011]], "relaxed_in": "r²SCAN", "starting_structure": "a calculated one from the Alexandria database"}, "ground_state": {"method": "r²SCAN", "program": "dft", "energy_above_hull_meV_per_atom": 12, "magnetic_order": "none"}, "notes_on_the_results": {"notes": ["The gradients are for atoms at rest. Vzz is the tensor's principal value of largest size, in 10²¹ V/m², and η its asymmetry. C_Q is the size of eQVzz/h, for ⁶³Cu, which has spin 3/2 and Q = −220 mb (Stone, IAEA, INDC(NDS)-0833, 2021). A site's number counts its element's sites in the structure's order. None is given as a value, since a gradient at Cu didn't settle.", "The gradient at Cu1 didn't settle, since its Vzz of about −0.17 changes by 0.07 on a coarser mesh of k-points.", "At Cu2, Vzz = −0.068 along c and η = 0, so ⁶³Cu has C_Q = 0.361 MHz and its NQR line at 0.180 MHz. A coarser mesh of k-points changes it by 42%.", "By Löwdin's projections, Cu2's d orbitals hold 9.78 electrons, and dxy + dx²−y² − (dxz + dyz)/2 − dz² is 0.00, with z along the axis of Vzz. These counts move charge from anions to cations, so they compare only between sites with like neighbours, and to about 0.03 electron. A positive imbalance makes Vzz more positive, but uneven p orbitals, which aren't counted, often outweigh it.", "Vzz at other sites: Mg −0.02, Pd1 −4.16, Pd2 +1.26, Pd3 +1.27, Pd4 +1.39, Pd5 −0.96, Pd6 +1.22.", "At another element's site that isn't called unsure, a coarser mesh of k-points may change the gradient by up to a quarter, or by 0.04 × 10²¹ V/m² where it is small."]}, "run_times": {"this_property": ["r²SCAN single point with electric field gradients, 2 runs (20 atoms): 24 s (324 k-points) and 42 s (676 k-points) on 16 vCPUs (Intel Xeon).", "r²SCAN single point (20 atoms, 864 k-points): 1.7 min on 16 vCPUs (Intel Xeon).", "Together these used 45 vCPU-minutes."]}}